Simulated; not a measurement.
{"formula": "Na2PbReCl8", "space_group": "P2/m", "property": "magnetic ground state among collinear orders", "method": {"name": "r²SCAN+rVV10", "program": "dft", "known_error": "On insulators without a U in our tests, it told rightly whether a magnet has a net moment or is an antiferromagnet in 124 of 135, missed measured ordered moments by 0.4 μB on average, and gave an order to 9 of 22 that really have none. Its competing phases and elements may have used any of our builds. Put on one zero, their energies agreed within 0.13 meV per atom in nine of ten, but about one magnetic run in fifty ended in another state."}, "notes": ["The moments are spins alone, and a site's is that within a sphere whose radius is about 0.4 of its atom's shortest bond. That holds only a third to three quarters of a 4d or 5d ion's spin.", "A label such as Cl2 counts that element's sites, in the structure's order.", "The values with spin–orbit coupling rest on a further run, with no atom moved and the spins started along c. All the others leave it out.", "Without a U, the gap in r²SCAN+rVV10 of a compound with moments on an open d shell can be several times too narrow.", "With spin–orbit coupling a gap in r²SCAN+rVV10 is usually too narrow, so it needn't be nearer the real one than the gap without.", "The magnetic orders were compared without spin–orbit coupling, which is strong on Re, and can change which is lowest."], "caution": "Some of these results are doubtful; see the notes after them.", "structure": {"cell": {"a": 6.092, "b": 8.226, "c": 6.293, "beta": 91.12}, "sites": [["Na", "2i", 0, 0.2534, 0], ["Pb", "1g", 0.5, 0, 0.5], ["Re", "1h", 0.5, 0.5, 0.5], ["Cl", "2m", 0.2326, 0, 0.1444], ["Cl", "2n", 0.2758, 0.5, 0.1889], ["Cl", "4o", 0.2737, 0.2963, 0.6463]], "relaxed_in": "r²SCAN+rVV10", "starting_structure": "a calculated one from the Alexandria database"}, "values": {"magnetic_order": "antiferromagnetic", "kind_of_order_is_decided_in_this_method": true, "net_moment_μB_per_formula_unit": 0.0, "site_moments_μB": {"Re": [1.79, -1.79], "Cl2": [0.06, -0.06], "Cl3": [0.05, -0.05]}, "with_spin_orbit": {"sizes_of_spin_moments_μB": {"Re": 1.75}}, "without_it_on_the_same_k_points": {"sizes_of_spin_moments_μB": {"Re": 1.79}}, "list_of_orders": [{"order": "the ground state's order (spins opposed in all of the Re–Re pairs at 6.09 Å, all at 6.29 Å and all at 8.23 Å)", "energy_meV_per_magnetic_atom": -20}, {"order": "spins opposed in all of the Re–Re pairs at 6.09 Å, none at 6.29 Å and all at 8.23 Å", "energy_meV_per_magnetic_atom": -17.6}, {"order": "spins opposed in none of the Re–Re pairs at 6.09 Å, all at 6.29 Å and all at 8.23 Å", "energy_meV_per_magnetic_atom": -14.8}, {"order": "spins opposed in none of the Re–Re pairs at 6.09 Å, none at 6.29 Å and all at 8.23 Å", "energy_meV_per_magnetic_atom": -12.0}, {"order": "parallel spins", "energy_meV_per_magnetic_atom": 0}]}, "ground_state": {"method": "r²SCAN+rVV10", "program": "dft", "energy_above_hull_meV_per_atom": 79}, "notes_on_the_results": {"notes": ["By their coarse meshes of k-points, the list's energies can be several meV off.", "Spins are opposed in all of the Re–Re pairs at 6.09 Å and in all at 6.29 Å. The spins form alternating (1 1 −1) layers, 3.9 Å apart. With its spins parallel, the net moment is 3.00 μB per formula unit, which counts the spin outside the spheres too.", "This is the lowest state found from nine collinear starts. The list's distances and energies, per Re, are from rougher runs with fewer k-points, on the structure relaxed from parallel spins. With the full k-points, and relaxed only where that promised a gain, this state lies 20 meV per Re below parallel spins. Relaxing this order promised next to no gain, so its structure is the one to which the parallel start relaxed. The list leaves out further states, from −8.5 up."]}}